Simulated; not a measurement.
{"formula": "NbTe2", "space_group": "C2/m", "property": "relaxed structure and formation energy", "method": {"name": "r²SCAN+rVV10", "program": "dft", "known_error": "On layered crystals in our tests, it missed measured formation enthalpies by 0.08 eV per atom and volumes by 1.9% on average. Its competing phases and elements may have used one too. Put on one zero, their energies agreed within 0.13 meV per atom in nine of ten, but about one magnetic run in fifty ended in another state."}, "notes": ["A learned potential took the relaxation's first steps, and DFT finished it. No distortion of lower symmetry was looked for, except any that an order of spins or orbitals brings, so the crystal may be unstable against one.", "The values with spin–orbit coupling rest on a further run, with no atom moved. All the others leave it out.", "The hull is built from a list of measured and predicted phases of these elements, in the same method. Most of those were relaxed by a learned potential and then loosely by DFT, which in a few left the potential's cell as it was.", "In our tests the cohesive energies of 22 transition metals missed by 0.4 eV per atom on average, and a compound carries its elements' errors in proportion.", "The states at the Fermi level are averaged over about 0.1 eV.", "A label such as Nb1 counts that element's sites, in the structure's order.", "The formation energy is relative to bcc Nb and trigonal Te."], "structure": {"cell": {"a": 14.75, "b": 3.677, "c": 9.444, "beta": 110.59}, "sites": [["Nb", "2a", 0, 0, 0], ["Nb", "4i", 0.362, 0, 0.7106], ["Te", "4i", 0.004, 0, 0.3067], ["Te", "4i", 0.2956, 0, 0.381], ["Te", "4i", 0.3516, 0, 0.9874]], "relaxed_in": "r²SCAN+rVV10", "before_relaxation": {"source": "a measured one from the Crystallography Open Database", "space_group": "C2/m", "cell": {"a": 14.736, "b": 3.642, "c": 9.375, "beta": 110.41}, "sites": [["Nb", "2a", 0, 0, 0], ["Nb", "4i", 0.3603, 0, 0.7088], ["Te", "4i", 0.0039, 0, 0.3098], ["Te", "4i", 0.297, 0, 0.3792], ["Te", "4i", 0.3503, 0, 0.9904]]}}, "values": {"formation_energy_eV_per_atom": -0.547, "energy_above_hull_meV_per_atom": 0, "cohesive_energy_eV_per_atom": 4.47, "band_gap_eV": 0.0, "states_at_fermi_level_per_eV_per_atom": 0.37, "unenhanced_sommerfeld_coefficient_mJ_per_K2_per_mol_of_atoms": 0.86, "density_g_per_cm3": 7.23, "volume_Å3_per_atom": 26.64, "magnetic_order": "none", "formation_energy_with_spin_orbit_eV_per_atom": -0.544, "band_gap_with_spin_orbit_eV": 0.0, "states_at_fermi_level_with_spin_orbit_per_eV_per_atom": 0.36, "dimensions_of_bonding": 2, "is_polar": false, "nearest_neighbours_Å": {"Nb–Te": 2.67}, "neighbours": {"Nb1": "6 Te (4 at 2.83 and 2 at 2.88 Å) and 4 Nb at 3.33 Å [NbTe₆ octahedron, angles 78 to 102°]", "Nb2": "6 Te at 2.67 to 2.92 Å and 2 Nb at 3.33 Å [NbTe₆ octahedron, angles 75 to 110°]", "Te1": "3 Nb (2 at 2.75 and 1 at 2.88 Å)", "Te2": "3 Nb (2 at 2.85 and 1 at 2.92 Å)", "Te3": "3 Nb (1 at 2.67 and 2 at 2.83 Å)"}, "lowest_mixture_of_other_formulas": [{"formula": "Nb5Te8", "space_group": "P312", "share_of_atoms": 0.619, "formation_energy_eV_per_atom": -0.535, "structure_is_by_analogy": true}, {"formula": "NbTe3", "space_group": "Cmcm", "share_of_atoms": 0.381, "formation_energy_eV_per_atom": -0.429, "structure_is_from": "Alexandria"}], "energy_above_that_mixture_meV_per_atom": -52}, "measured": ["Measured at an unlisted temperature: a = 14.736 Å, b = 3.642 Å, c = 9.375 Å and β = 110.41° (Brown, Acta Crystallographica 20, 264, 1966; COD 2310357). The relaxed volume is 1.7% larger. In the measured cell, the relaxed fractional coordinates put every atom within 0.04 Å of its measured place.", "The measured superconducting critical temperature is about 0.5 K (quoted by Hu et al., arXiv:2110.15746, 2021).", "Another published value of the superconducting critical temperature is 0.74 K (quoted by Chen et al., arXiv:1706.08661, 2017).", "Measured: Sommerfeld coefficient 1 mJ/(K²·mol of atoms).", "Measured: band gap 0 eV (a metal, no gap).", "Measured: density 7.6 g/cm³.", "Measured: volume 26.20 Å³/atom (diffraction)."], "notes_on_the_results": {"notes": ["Through its 6 Te, each Nb shares edges with 6 Nb.", "The strongest bonds, judged by their lengths, form layers, and the shortest contact between those is Te–Te at 3.60 Å.", "Another structure of this formula, one built by analogy with a form of NbSe₂, in space group R3m, lies 3 meV per atom above the crystal, which counts as a tie, and its volume is about 4% larger.", "No lower state came from starting with parallel or opposed spins."]}, "run_times": {"relaxation_and_ground_state": ["r²SCAN+rVV10 single point, 3 runs (spin-polarised): from 4 s (9 atoms, 36 k-points) to 18 s (18 atoms, 80 k-points, light settings) on 16 vCPUs, summing to 31 s.", "r²SCAN+rVV10 single point, 10 runs (light settings): from 7 s (9 atoms, 160 k-points) to 59 s (18 atoms, 80 k-points, spin-polarised) on 4 vCPUs, summing to 3.5 min.", "r²SCAN+rVV10 single point (18 atoms, 72 k-points, spin-polarised, light settings): 3 s on one H100 GPU.", "r²SCAN+rVV10 relaxation (9 atoms, 144 k-points, 8 steps): 64 s on 16 vCPUs (Intel Xeon).", "r²SCAN+rVV10 relaxation (9 atoms, 441 k-points, 5 steps): 62 s on 4 vCPUs (Intel Xeon 6975P-C).", "r²SCAN+rVV10 single point with band energies (9 atoms, 225 k-points, bands at 268 k-points): 29 s on 4 vCPUs (Intel Xeon 6975P-C).", "r²SCAN+rVV10 single point with density of states (9 atoms, 96 k-points, 768-point k-mesh for the density of states): 33 s on 4 vCPUs (Intel Xeon).", "r²SCAN+rVV10+SOC single point with density of states (9 atoms, 96 k-points, 768-point k-mesh for the density of states): 29 s on 16 vCPUs (AMD EPYC).", "Together these used 56 vCPU-minutes and 3 s of an H100."]}}